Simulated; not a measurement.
{"formula": "PdSbSe", "space_group": "P2_13", "property": "phonon-limited electrical resistivity", "method": {"name": "Harmonic phonons and their coupling to the electrons by linear response in PBEsol, with spin–orbit coupling, and then the Boltzmann equation, whose result our own script scales to the converged plasma energy", "program": "dft", "known_error": "In our tests on 16 heavy metals it gave 0.6 to 1.3 times the measured resistivities, and typically 0.85 times."}, "notes": ["The mesh of phonons stands for a supercell 13 Å wide. The electrons' smearing of 0.4 eV, with which the phonons were calculated, can hide a weak charge-density wave. For the sums over the Fermi surface, the phonons and their coupling were interpolated onto a much denser mesh.", "The wire is a square one along an edge of the cubic cell, whose walls scatter every electron diffusely. Wires in other directions may differ: in our two tests on cubic metals, they gave up to 7% more in NiAl, and about twice as much in ReO₃.", "The mean free path isn't scaled to the converged plasma energy, and its convergence with the mesh for the Fermi surface wasn't checked. With an eighth of the points on the mesh for the Fermi surface, the resistivity comes out within 1%, and the wire's differs by under 1%. The full mesh's density of states is within 3% of the converged one. The phonons' own mesh wasn't refined.", "In our tests on 19 superconductors, which were without spin–orbit coupling, λ in PBEsol missed the value inferred from experiment by a factor of 1.4 on average.", "It's in PBEsol since we don't run r²SCAN's linear response with spin–orbit coupling."], "caution": "Some of these results are doubtful; see the notes after them.", "values": {"resistivity_300K_microohm_cm": 39, "resistivity_rise_300K_percent_per_K": 0.35, "resistivity_77K_microohm_cm": 7.0, "resistivity_of_8nm_wire_along_best_of_three_axes_300K_microohm_cm": 79, "current_weighted_mean_free_path_300K_nm": 7.6, "drude_lifetime_300K_fs": 12, "electronic_thermal_conductivity_by_wiedemann_franz_300K_W_per_m_K": 19, "plasma_energy_eV": 3.2, "root_mean_square_fermi_speed_1e6_m_per_s": 0.43, "states_of_both_spins_at_fermi_level_per_eV_per_atom": 0.45, "electron_phonon_coupling_lambda": 0.37, "transport_electron_phonon_coupling": 0.36, "phonon_energy_below_which_half_of_the_transport_coupling_lies_meV": 13, "phonon_energy_below_which_half_of_the_resistivity_at_77K_lies_meV": 11}, "structure": {"cell": {"a": 6.389}, "sites": [["Pd", "4a", 0.2515, 0.2515, 0.2515], ["Sb", "4a", 0.6283, 0.6283, 0.6283], ["Se", "4a", 0.8675, 0.8675, 0.8675]], "relaxed_in": "r²SCAN", "starting_structure": "a measured one from the Crystallography Open Database"}, "ground_state": {"method": "r²SCAN", "program": "dft", "energy_above_hull_meV_per_atom": 0, "magnetic_order": "none"}, "notes_on_the_results": {"notes": ["The values aren't for the structure given, but for the one to which it relaxes again in PBEsol without spin–orbit coupling, where its volume is 3.5% smaller.", "The density of states is averaged over much less than 0.1 eV, and a mean over that range differs from it.", "In μΩ cm, the resistivity is 1207 times the transport coupling, λ_tr, over the square of the plasma energy in eV, times 0.97 for how fully 300 K excites the phonons, and times 0.95 for the rest: the current favours the states that scatter least, and the bands change within kT of the Fermi level. The rise with temperature and the value at 77 K are by Ziman's formula, which at 77 K lay 10 to 80% above the full Boltzmann equation in our tests."]}, "run_times": {"this_property": ["PBEsol single point, 2 runs (12 atoms): 6 s (32 k-points) and 22 s (432 k-points) on 4 vCPUs (AMD EPYC).", "PBEsol relaxation (12 atoms, 128 k-points, 6 steps): 18 s on 4 vCPUs (AMD EPYC).", "PBEsol+SOC DFPT electron–phonon coupling with its ground state, Boltzmann resistivity and Eliashberg equations (12 atoms, 6×6×6 k-mesh, 2×2×2 q-mesh, 14×14×14 fine k- and q-mesh): 18 min on 60 vCPUs (AMD EPYC).", "Together these used 18 vCPU-hours."]}}